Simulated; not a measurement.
{"title": "Cl• breaking the C–Si back bond of (*Si)₂CCl₂, from the C side, on Si(100)-(2×1), with one Cl on each dimer atom (after 1 Cl₂)", "sort": "a radical's attack on a back bond", "process": "chemical etching, by neutral molecules or atoms in a vacuum, with no ions, light or solvent", "equation": "(*Si)₂CCl₂ + Cl(g) → (*Si)CCl₃ + *Si•", "notation": "A star marks an atom that is bound to the rest of the solid, a dot a dangling bond, and (g) one molecule or atom in the gas.", "surface": "Si(100)-(2×1), with one Cl on each dimer atom. C took the place of the reacting Si atom. The surface had already been through (*Si)₂(*SiCl)CCl + Cl₂(g) → (*Si)₂CCl₂ + *SiCl₂. Each earlier step gave the lowest such product that a search found, whatever its barrier.", "molecules": ["Cl, chlorine atom"], "series": [{"series": "A radical breaks one of a surface atom's bonds (the etchant: Cl; the surface: Si(100)-(2×1), with one Cl on each dimer atom; the site: 1; the bond: to *Si (a back bond); the atom's end groups: Cl₂; the atom's bonds to the solid: 2; the atom that the radical attacks: the reacting one; the earlier steps: 1 × Cl₂)", "what_changes": "the reacting element", "here": "C"}, {"series": "A radical breaks one of a surface atom's bonds (the etchant: Cl; the surface: Si(100)-(2×1), with one Cl on each dimer atom; the site: 1; the atom's end groups at first: Cl; the atom that the radical attacks: the reacting one; the reacting element: C; the kind of bond: one to the solid; the earlier steps' gas: Cl₂)", "what_changes": "the number of earlier steps on that atom, and where an atom has unlike bonds the one that breaks", "here": "1, (*Si)₂CCl₂, bond to *Si (a back bond)"}, {"series": "A radical breaks one of a surface atom's bonds (the etchant: X; the surface: Si(100)-(2×1), with one X on each dimer atom; the site: 1; the bond: to *Si (a back bond); the atom's end groups: X₂; the atom's bonds to the solid: 2; the atom that the radical attacks: the reacting one; the earlier steps: 1 × X₂; the reacting element: C)", "what_changes": "the halogen X", "here": "Cl"}], "method": {"slab": "The slab was cut from the bulk crystal, with 7 atomic layers and an H-capped back. The lowest 2 layers and their H are held. For this record DFT relaxed all but the 32 held atoms of the slab's 82 (Si₅₅CH₁₆Cl₁₀), in a periodic cell of 10.87 by 10.87 Å at 90° (1.18 nm²) that is 25 Å high.", "dft": "Plane-wave PAW DFT, with a cutoff of 510 eV (around which the plane waves fade out), a 2×2 mesh of k-points shifted from Γ by 0.5 and 0.5 of a step, Gaussian smearing of 0.01 eV and a dipole correction. Each gas is one molecule in a box, at the same cutoff. Structures were converged on r²SCAN+rVV10's own forces, to 0.03 eV/Å unless a doubt says otherwise, by our optimiser, in which a learned potential only chooses the next point. Each energy is then a single point with a search for lower electronic states, magnetic ones included. The values in HSE06-D3(BJ), rev-vdW-DF2 and RPBE are such single points on r²SCAN+rVV10's structures, and not those methods' own minima or saddles. RPBE has no dispersion term, so can put a state that dispersion binds, as it does a large adsorbed molecule, far too high.", "search": "Paths were searched with the potential PET-MAD (PET-MAD-S 1.6, learned from r²SCAN without spin), with D3(BJ) added. From 2 choices of reacting atoms it relaxed 80 poses with the bonds half made, tried to climb from 11 of them to saddles, and drove the bonds from 26 other starts, and found 0 paths. A path, or another reaction altogether, may exist. Beside those counts, a second search from 27 new starts, with another learned potential, offered DFT no further path. Paths that begin after some other reaction were refused. That was so for 9 of the first search's tries, so another reaction may come first. Products with no other broken bond were also sought from every side of the bond. A further try sought open lines along which to lead the etchant to the bond, but none looked promising in PET-MAD, so DFT followed none.", "zero_point_terms": "They are harmonic, from the vibrations of 10 atoms at and around the reacting bonds, with all the others held.", "warnings": "The optimiser's points go through the program's interface for dynamics, which can warn of a trajectory's energy whenever the search jumps to an unrelated structure. A real change of electronic state at a given structure shows against its single point, and is then listed as a doubt."}, "known_errors": ["For five abstractions of H from silanes and germane by H or Br atoms in the gas, whose measured activation energies are 0.03 to 0.22 eV, r²SCAN+rVV10 and HSE06-D3(BJ) gave no barrier, and CCSD(T) on r²SCAN+rVV10's paths was 67% too low, so all missed our mark. The highest step of one atom's removal didn't predict the measured activation energies of eight whole etches of Si and SiO₂, and missed our mark. Three of those, all by halogens or their atoms, had a stage for which no path to a stable product was found, and the other five were off by 0.8 eV on average (about 80%).", "In a random 44 steps with a whole barrier, a harder search from another seed moved that by a mean 0.04 eV (3%), and lowered no highest saddle by over 0.05 eV, but in two it found only a barrier 0.3 or 0.5 eV (5 or 48%) higher. Of eight with a partial or stray path, it lowered one by 1.05 eV (75% of those barriers' mean). Of 11 with no barrier, it gave a saddle in one. ", "Energies are electronic ones, extrapolated to no smearing, with no zero-point, thermal or entropy terms and no spin–orbit coupling. They hold for this slab and coverage, and the slab's size wasn't varied for this case.", "A surface that earlier steps prepared may not be in its lowest form. ", "So the lack of a path doesn't show that this step is hard."], "doubts": ["Semilocal DFT spreads an unpaired electron too widely, which usually lowers a radical's barriers, and can remove them.", "Spin–orbit coupling is left out. It lowers a free halogen atom more than a bound one, so energies from the gas are too low, slightly for Cl and most for I.", "Some of these results are doubtful; see the notes after them."], "reacting_bonds": {"mechanism_searched": "The radical binds to the reacting C atom, and the bond parts. An attack on the bond's other atom is another step.", "where_the_product's_search_began": "directly", "bonds_to_form": ["C49–Cl83"], "bonds_to_break": ["C49–Si48"]}, "outcome": "No path for this step was found, so the barrier is unknown. The search ended thus: “The search with the potential found no path.” The product is the lowest that a separate search with the potential found, relaxed by DFT.", "values": [{"quantity": "barrier", "definition": "No path was found.", "eV": null}, {"quantity": "reaction energy, with further reactions", "definition": "The energy of the surface after the step less that of the reactants apart. It's negative where the step releases energy. It isn't that of the equation as written, since other bonds have changed too (in the surface after the step, C49–Cl73 parted).", "eV": {"r²SCAN+rVV10": -2.75, "HSE06-D3(BJ)": -2.64, "rev-vdW-DF2": -2.52, "RPBE": -1.78}, "agreement": "The slab's 3 methods with dispersion agree on the sign, and span 0.23 eV, or 8% of r²SCAN+rVV10's value. RPBE, without dispersion, has the same sign as r²SCAN+rVV10.", "zero_point_term_to_add_eV": {"r²SCAN+rVV10": 0.05}}], "notes": ["HSE06-D3(BJ)'s values are less sure, since the program warned of the surface after the step (dispersion reference change)."], "states": {"about": "All of these are r²SCAN+rVV10's, unless a key names another method. An atom's number is its place in the cell, and a bonded neighbour is any atom within about 1.3 times the sum of the covalent radii, which at a saddle can be a mere contact. Energies count from the surface before the step, with any arriving gas far away. Bader's charges are left out where their basins were doubtful, and on a slab with covalent bonds between like atoms, where their signs can mislead. Löwdin's are on another scale, and are too positive by the electrons that their orbitals miss, as their mean shows. Atoms' moments are Hirshfeld's. A slab's gap and edges are those of the whole thin slab at its k-points, surface states and underside included, so they aren't the material's own. Those points omit Γ, so they can overstate even the slab's gap, and serve only to compare states. The dipole is the whole cell's, and is positive where its positive end is on top.", "in_order": [{"state": "the surface before the step", "is": "a minimum", "lengths_Å": {"C49–Si48": 1.97}, "bonded_neighbours_Å": {"Si48": "C49 1.97, Si36 2.35, Si33 2.36, Si56 2.42", "C49": "Cl73 1.80, Cl81 1.80, Si41 1.96, Si48 1.97"}, "loewdin_charges_e": {"Si48": 0.3, "C49": -0.39, "mean of all atoms": 0.04}, "gap_eV": {"r²SCAN+rVV10": 1.51, "HSE06-D3(BJ)": 1.97}, "band_edges_from_the_vacuum_eV": {"r²SCAN+rVV10": {"highest_filled": -6.21, "lowest_empty": -4.7}, "HSE06-D3(BJ)": {"highest_filled": -6.54, "lowest_empty": -4.57}}, "dipole_e_Å": -0.63}, {"state": "the arriving gas", "is": "an atom of Cl", "bonded_neighbours_Å": {"Cl83": "none"}, "loewdin_charges_e": {"Cl83": 0.01, "mean of all atoms": 0.01}, "moments_muB": {"molecule": 1.0, "Cl83": 1.0}}, {"state": "the surface after the step", "is": "a minimum", "energy_eV": -2.75, "lengths_Å": {"C49–Cl83": 1.78, "C49–Si48": 5.06}, "bonded_neighbours_Å": {"Si48": "Cl73 2.09, Si33 2.32, Si56 2.33, Si36 2.35", "C49": "Cl83 1.78, Cl81 1.79, Si50 1.88, Si41 1.91", "Cl83": "C49 1.78"}, "loewdin_charges_e": {"Si48": 0.32, "C49": -0.42, "Cl83": 0.03, "mean of all atoms": 0.04}, "moments_muB": {"cell": 1.0, "Si41": 0.45}, "gap_eV": {"r²SCAN+rVV10": 0.7, "HSE06-D3(BJ)": 1.01}, "band_edges_from_the_vacuum_eV": {"r²SCAN+rVV10": {"highest_filled": -5.48, "lowest_empty": -4.78}, "HSE06-D3(BJ)": {"highest_filled": -5.67, "lowest_empty": -4.66}}, "dipole_e_Å": -0.65, "other_bonds_since_the_reactants": "Si48–Cl73 and C49–Si50 formed, and Si41–Si50 and C49–Cl73 parted"}]}, "structures": {"about": "Positions in Å of the reacting groups and the atoms that hold them, with the vacuum along +z. The minima and saddles are r²SCAN+rVV10's. The slab is periodic in its plane, so two bonded atoms may be printed a cell apart.", "the surface before the step": "Si33 -0.03 5.45 12.43; Si36 2.86 2.73 12.34; Si41 3.97 6.65 13.62; Si48 1.53 4.16 13.64; C49 2.71 5.45 14.54; Si50 5.78 7.59 14.90; Si56 0.60 2.33 14.92; Cl73 1.67 6.51 15.55; Cl81 3.63 4.47 15.74", "the surface after the step": "Si33 -0.06 5.40 12.31; Si36 2.79 2.76 12.30; Si41 4.17 6.89 13.59; Si48 1.29 4.01 13.60; C49 4.68 7.31 15.38; Si50 6.50 7.79 15.39; Si56 0.46 2.26 14.89; Cl73 2.03 5.40 14.98; Cl81 4.59 6.03 16.61; Cl83 3.73 8.71 15.94"}, "notes_on_the_results": {"doubts": ["The layer is crowded, with a Cl of the reacting atom 2.80 Å from another atom's, and the energies include that strain or its relief.", "By the surface after the step, Si41–Si50 and C49–Cl73 parted too. The equation doesn't show that, and the energies include it."]}, "run_times": ["r²SCAN+rVV10 relaxation, with the learned potential PET-MAD choosing the steps, 11 runs (80 to 83 atoms): 34 to 1,546 s each on 16 vCPUs (AMD EPYC, Intel Xeon).", "r²SCAN+rVV10 single point, with a search for lower electronic states, 17 runs (80 to 83 atoms): 71 to 417 s each on 16 vCPUs (AMD EPYC, AMD EPYC 9755, Intel Xeon, Intel Xeon 6975P-C).", "search for the lowest product with the learned potential PET-MAD and D3(BJ), 2 runs (82 to 83 atoms): 176 to 321 s each on 16 vCPUs (AMD EPYC).", "r²SCAN+rVV10 relaxation of a molecule in the DFT code, with the learned potential PET-MAD choosing the steps, 2 runs (1 to 2 atoms): 10 to 75 s each on 8 vCPUs (AMD EPYC).", "r²SCAN+rVV10 single point of a molecule in the DFT code, with a search for lower electronic states, 2 runs (1 to 2 atoms): 13 to 127 s each on 8 vCPUs (AMD EPYC).", "relaxations with the learned potential PET-MAD and D3(BJ) (82 atoms): 145 s on 8 vCPUs (AMD EPYC).", "search for the step's paths with the learned potential PET-MAD and D3(BJ), 2 runs (83 atoms): 1,460 to 4,827 s each on 16 vCPUs (AMD EPYC, Intel Xeon).", "starts for a second search with the learned potential PET-MAD and D3(BJ), 2 runs (83 atoms): 226 to 389 s each on 8 vCPUs (AMD EPYC).", "searches for saddles and their ends with a learned potential, and not DFT, 2 runs (83 atoms): 159 to 211 s each on one shared H100.", "rev-vdW-DF2 single point of a molecule in the DFT code, with a search for lower electronic states (1 atoms): 102 s on 8 vCPUs (AMD EPYC).", "RPBE single point of a molecule in the DFT code, with a search for lower electronic states (1 atoms): 35 s on 8 vCPUs (AMD EPYC).", "HSE06-D3(BJ) single point of a molecule in the DFT code, with a search for lower electronic states (1 atoms): 33 s on 8 vCPUs (AMD EPYC).", "rev-vdW-DF2 single point, with a search for lower electronic states, 3 runs (82 to 83 atoms): 56 to 165 s each on 16 vCPUs (AMD EPYC, Intel Xeon).", "RPBE single point, with a search for lower electronic states, 3 runs (82 to 83 atoms): 45 to 151 s each on 16 vCPUs (Intel Xeon).", "HSE06-D3(BJ) single point, with a search for lower electronic states, 3 runs (82 to 83 atoms): 14 s each on one H100.", "r²SCAN+rVV10 force constants by finite differences in the DFT code, 8 runs (82 to 83 atoms): 456 to 1,574 s each on 16 vCPUs (AMD EPYC 9755, Intel Xeon 6975P-C, Intel Xeon Platinum 8375C).", "r²SCAN+rVV10 force constants by finite differences in the DFT code (1 atoms): 80 s on 8 vCPUs (AMD EPYC).", "single points on a second search's paths with the learned potential PET-MAD and D3(BJ) (83 atoms): 73 s on 4 vCPUs (AMD EPYC).", "r²SCAN+rVV10 search for saddles and their ends in the DFT code, with the learned potential PET-MAD choosing the steps (83 atoms): 6,340 s on 16 vCPUs (AMD EPYC).", "rev-vdW-DF2 single points on 5 structures in the DFT code, with a search for lower electronic states (83 atoms): 786 s on 16 vCPUs (Intel Xeon).", "RPBE single points on 5 structures in the DFT code, with a search for lower electronic states (83 atoms): 327 s on 16 vCPUs (AMD EPYC).", "HSE06-D3(BJ) single points on 5 structures in the DFT code, with a search for lower electronic states (83 atoms): 77 s on one H100.", "search for open lines to the bond with the learned potential PET-MAD and D3(BJ) (83 atoms): 285 s on 16 vCPUs (AMD EPYC).", "search for an intact product with the learned potential PET-MAD and D3(BJ) (83 atoms): 329 s on 16 vCPUs (AMD EPYC)."]}